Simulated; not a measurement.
{"formula": "Sc8Zn2In", "space_group": "C2/m", "property": "electric field gradients and quadrupole couplings", "method": {"name": "r²SCAN", "program": "dft", "known_error": "In our tests on 74 crystals, none a known magnet or with a U, 83 quadrupole couplings lay typically 10% from the measured ones, but small ones can be far off, and in four salts with nearly degenerate d orbitals Fe's Mössbauer splittings were mostly 1.6 to 3 times too large."}, "notes": ["The gradients are for atoms at rest. Vzz is the tensor's principal value of largest size. A coupling is the size of eQVzz/h, for the isotope's tabulated quadrupole moment Q (Stone, IAEA, INDC(NDS)-0833, 2021). A site's number counts its element's sites in the structure's order.", "Spin–orbit coupling is left out, which can move the gradients at and beside In. In our tests it moved some heavy elements' by next to nothing, and Bi's in Bi₂Se₃ by over half.", "The gradients are those of the magnetic state, whose order, uneven filling of the orbitals or slight distortion can give a site a gradient or an asymmetry that the structure's symmetry forbids. Where it makes a site's atoms differ, the largest is given. An NQR line leaves out the hyperfine field of that order, which would split it."], "caution": "Some of these results are doubtful; see the notes after them.", "values": {"sites": {"Sc1": {"Vzz_1e21_V_per_m2": 0.61, "asymmetry": 0.94, "isotope": "45Sc", "quadrupole_coupling_size_MHz": 3.27, "highest_NQR_line_MHz": 0.633}, "Sc2": {"Vzz_1e21_V_per_m2": 2.33, "asymmetry": 0.63, "isotope": "45Sc", "quadrupole_coupling_size_MHz": 12.4, "highest_NQR_line_MHz": 2.54}, "Sc3": {"Vzz_1e21_V_per_m2": -2.88, "asymmetry": 0.12, "isotope": "45Sc", "quadrupole_coupling_size_MHz": 15.3, "highest_NQR_line_MHz": 3.27}, "Sc4": {"Vzz_1e21_V_per_m2": 2.46, "asymmetry": 0.98, "isotope": "45Sc", "quadrupole_coupling_size_MHz": 13.1, "highest_NQR_line_MHz": 2.52}, "Zn": {"Vzz_1e21_V_per_m2": -1.22, "asymmetry": 1.0, "isotope": "67Zn", "quadrupole_coupling_size_MHz": 3.59, "highest_NQR_line_MHz": 0.951}, "In": {"Vzz_1e21_V_per_m2": -3.4, "asymmetry": 0.31, "Vzz_axis": "at 38° to its shortest bond (to Sc)", "isotope": "115In", "quadrupole_coupling_size_MHz": 63.4, "highest_NQR_line_MHz": 10.5}}}, "structure": {"cell": {"a": 15.137, "b": 4.744, "c": 7.597, "beta": 117.36}, "sites": [["Sc", "4i", 0.1059, 0, 0.4655], ["Sc", "4i", 0.1875, 0, 0.9601], ["Sc", "4i", 0.3429, 0, 0.781], ["Sc", "4i", 0.4422, 0, 0.2707], ["Zn", "4i", 0.2885, 0, 0.3714], ["In", "2a", 0, 0, 0]], "relaxed_in": "r²SCAN", "starting_structure": "a calculated one from the Alexandria database"}, "ground_state": {"method": "r²SCAN", "program": "dft", "energy_above_hull_meV_per_atom": 49, "magnetic_order": "ferromagnetic", "kind_of_order_is_decided_in_this_method": false}, "notes_on_the_results": {"notes": ["By Löwdin's projections, In's p orbital along the axis of Vzz holds 1.07 electrons, and the two across it 1.05 each on average. These counts move charge from anions to cations, so they compare only between sites with like neighbours, and to about 0.03 electron. In our tests an imbalance of under 0.2 electron followed the gradient poorly.", "At Sc1, Sc2, Sc3, Sc4 and Zn, a coarser mesh of k-points may change the gradient by up to a quarter, or by 0.04 × 10²¹ V/m² where it is small.", "Where the asymmetry is near 1, Vzz's sign and axis say little.", "The remaining notes are on the crystal's structure and ground state.", "The magnetic order is undecided, since the lowest states are too close to rank with confidence. DFT often gives a metal weak moments that the real one lacks, so this one's may not be real."]}, "run_times": {"this_property": ["r²SCAN single point with electric field gradients, 2 runs (11 atoms, spin-polarised): 68 s (384 k-points) and 2.1 min (784 k-points) on 16 vCPUs (AMD EPYC).", "r²SCAN single point (11 atoms, 384 k-points, spin-polarised): 75 s on 16 vCPUs (AMD EPYC).", "Together these used 71 vCPU-minutes."]}}